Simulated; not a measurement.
{"material": "amorphous Sn₄₃Ga₃₆Si₂₁ oxide", "family": "amorphous oxide semiconductors", "design": {"base": "Sn", "second": "Ga", "second_percent": 36, "third": "Si", "third_percent": 21, "fourth": null, "fourth_percent": 0}, "nominal_atomic_percent": {"Ga": 12.77, "O": 64.54, "Si": 7.45, "Sn": 15.25}, "method": "The learned potential PET-MAD-S 1.6 cooled 6 melts of about 99 atoms (starting temperature 3400 to 4200 K) at 75 to 92 K/ps, with its pressure corrected to DFT's, to 45% of their starting temperature, and then to 300 K in a few ps. r²SCAN+rVV10 then relaxed each glass's atoms and volume at 0 K. Springs kept the hot anions from pairing. So fast a quench leaves more disorder than a real glass has, and the composition may really crystallise or unmix. VASP then calculated the cells in r²SCAN+rVV10 at one k-point, without spin. A cell counts as relaxed if no force is over 0.15 eV/Å. A learned potential proposes how the ions follow a strain or a field, and directions in which it slides are pinned. That can leave one cell's modulus a fifth too high. The moduli are Voigt's averages, an upper bound. Neighbours are counted within 1.32 times the cation's usual distance to its three nearest anions, and their means are over the cations. The mean bond length averages each kind of bond's median. The formation energy is from the elements' crystals and molecules, whose runs had their own cutoff and k-meshes, with no correction. The electrons' responses are plain r²SCAN's. The spectrum is of independent electrons on a finer mesh, with the empty bands raised by HSE06's shift. Tauc's line is fitted where α is 30,000 to 200,000 per cm, and no gap is given where it ends well below the cells' lowest transitions. The index is at 633 nm, from ε∞ in a finite field, with that spectrum's dispersion.", "check_against_measurements": {"summary": "Against measurements on dense films and bulk glasses of oxides and oxynitrides, this method's mean error, and its root-mean-square error in a change, were: density 1% low and 5% (45 cases); Young's modulus 18% low and 21% (29 cases); index 1% high and 3% (34 cases); dielectric constant κ 3% low and 37% (76 cases); Tauc gap 13% low and 23% (31 cases, and 1 with no value). Over amorphous materials of all sorts, they were 1% high and 2% for 50 bond lengths, and 1% high and 13% for 53 coordination numbers. No formation energy or thermal conductivity was compared.", "properties": {"density": {"bar": "met", "least_change_taken_as_resolved": "12%"}, "Young's modulus": {"bar": "missed, with an error in a change of 21% (23% among films), against a bar of 11% and 64% for predicting no change", "least_change_taken_as_resolved": "26%"}, "refractive index": {"bar": "missed, with an error in a change of 4.1% among films, against a bar of 3.5% and 19% for predicting no change", "least_change_taken_as_resolved": "7%"}, "dielectric constant κ": {"bar": "missed, with an error in a change of 37% (45% among films), against a bar of 15% and 90% for predicting no change", "least_change_taken_as_resolved": "57%"}, "mean bond length": {"bar": "missed, with an error in a change of 2.7% among films, against a bar of 2% and 22% for predicting no change", "least_change_taken_as_resolved": "4%"}, "mean coordination number": {"bar": "missed, with an error in a change of 13% (15% among films), against a bar of 10% and 69% for predicting no change", "least_change_taken_as_resolved": "17%"}}}, "density_g_per_cm3": {"mean": 5.122, "standard_error": 0.083, "cells": 6}, "youngs_modulus_gpa": {"mean": 97.297, "standard_error": 2.711, "cells": 6}, "refractive_index": {"mean": 1.886, "standard_error": 0.021, "cells": 4}, "static_dielectric_constant": {"mean": 11.099, "standard_error": 0.567, "cells": 4}, "mean_coordination": {"mean": 4.986, "standard_error": 0.03, "cells": 6}, "mean_bond_length_angstrom": {"mean": 1.934, "standard_error": 0.003, "cells": 6}, "formation_energy_ev_per_atom": {"mean": -2.041, "standard_error": 0.009, "cells": 6}, "reuss_lower_bound_on_youngs_modulus_gpa": 83.67, "neighbours": {"Ga": {"O": {"number": 4.711, "median_distance_angstrom": 1.904}}, "O": {"Ga": {"number": 0.937, "median_distance_angstrom": 1.904}, "Si": {"number": 0.466, "median_distance_angstrom": 1.633}, "Sn": {"number": 1.338, "median_distance_angstrom": 2.061}}, "Si": {"O": {"number": 4.045, "median_distance_angstrom": 1.633}}, "Sn": {"O": {"number": 5.678, "median_distance_angstrom": 2.061}}}, "notes_on_the_results": {"remarks": ["HSE06's highest filled and lowest empty levels at Γ, which may be a defect's, lie 2.86, 2.71, 3.33, 2.89 eV apart in the cells. It puts the six levels on each side of the gap 1.17 eV further apart, on average, than r²SCAN does.", "No Tauc gap is given, since the fitted line ends below the cells' lowest transitions.", "The cells' own indices are 1.915, 1.901, 1.824, 1.902, and those cells' mean density is 5.165 g/cm³."]}, "run_times": ["melt and quench on the learned potential PET-MAD-S 1.6 (with VASP's single points, to correct its pressure), 6 runs (96 to 101 atoms): 2,018 to 4,549 s each on 16 vCPUs (AMD EPYC, Intel Xeon).", "r²SCAN+rVV10 relaxation in VASP, 6 runs (96 to 101 atoms): 611 to 2,996 s each on 16 vCPUs (AMD EPYC, Intel Xeon).", "r²SCAN response to a field in VASP, 4 runs (96 to 101 atoms): 1,898 to 2,483 s each on 16 vCPUs (AMD EPYC).", "r²SCAN+rVV10 force constants in VASP, 4 runs (96 to 101 atoms): 1,352 to 1,745 s each on 16 vCPUs (AMD EPYC, Intel Xeon).", "r²SCAN+rVV10 elastic constants in VASP, 6 runs (96 to 101 atoms): 1,845 to 2,884 s each on 16 vCPUs (AMD EPYC, Intel Xeon).", "HSE06 levels in VASP, 4 runs (96 to 101 atoms): 262 to 314 s each on 16 vCPUs (AMD EPYC, Intel Xeon).", "r²SCAN optical spectrum in VASP, 4 runs (96 to 101 atoms): 1,517 to 2,414 s each on 16 vCPUs (AMD EPYC, Intel Xeon)."]}